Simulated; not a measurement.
{"formula": "Pt3IrO8", "space_group": "P6_3mc", "property": "refractive index and optical absorption", "method": {"name": "r²SCAN by independent particles, moved to HSE06's gap, without excitons, local fields, phonons or spin–orbit coupling", "program": "dft", "known_error": "In our test on PbTe, whose gap spin–orbit coupling nearly closes, this method falsely made it a solar cell of 28% efficiency."}, "notes": ["Spin–orbit coupling, which is left out, may change the gap and this spectrum.", "The onsets share the error of HSE06's gap. In our one test on a magnet of a 4d or 5d metal HSE06's gap was about 2 eV wider than the measured one, and in 44 magnetic insulators of 3d metals it missed by 0.7 eV on average.", "The remaining notes are on the crystal's structure and ground state.", "The ground state's two gaps alone don't show whether spin–orbit coupling has inverted the bands.", "With spin–orbit coupling a gap in r²SCAN is usually too narrow, unless the bands are inverted, so it needn't be nearer the real one than the gap without.", "The magnetic orders were compared without spin–orbit coupling, which is strong on Ir, and can change which is lowest.", "r²SCAN can choose the wrong magnetic order, or give one to a crystal that really has none."], "caution": "Some of these results are doubtful; see the notes after them.", "values": {"refractive_index_at_long_wavelengths": 3.05, "electronic_permittivity": 9.28, "refractive_index_at_589_nm": 2.35, "refractive_index_at_589_nm_by_polarisation": {"across c": 2.55, "along c": 2.1}, "birefringence_at_long_wavelengths": 0.26, "birefringence_at_589_nm": 0.451, "abbe_number": null, "onset_of_direct_absorption_at_1_per_μm_eV": 1.51, "onset_above_band_gap_eV": 0.02, "onset_of_direct_absorption_at_10_per_μm_eV": 1.51, "direct_absorption_at_589_nm_per_μm": 16, "efficiency_of_an_ideal_solar_cell_0.5_μm_thick_by_direct_absorption_percent": 30.8}, "structure": {"cell": {"a": 6.108, "c": 8.89}, "sites": [["Pt", "6c", 0.1674, 0.8326, 0], ["Ir", "2b", "1/3", "2/3", 0.2846], ["O", "2a", 0, 0, 0.1088], ["O", "2b", "1/3", "2/3", 0.8908], ["O", "6c", 0.163, 0.837, 0.3846], ["O", "6c", 0.477, 0.523, 0.1317]], "relaxed_in": "r²SCAN", "starting_structure": "a calculated one from the Alexandria database"}, "ground_state": {"method": "r²SCAN", "program": "dft", "energy_above_hull_meV_per_atom": 120, "magnetic_order": "antiferromagnetic"}, "notes_on_the_results": {"notes": ["Spin–orbit coupling takes much of r²SCAN's gap, so this spectrum, which lacks it, may be far from the real one.", "Every transition is moved up by 1.10 eV, which makes the least direct gap 1.51 eV, as in HSE06. That is also its band gap, to within 0.02 eV.", "The transition across r²SCAN's least direct gap, at K, is weak: its Kane energy 2|p|²/m is 0.12 eV, as a mean over polarisations (0.18 across c and 0.00 along c). No transition at that point up to 3.0 eV higher has a mean Kane energy of 1 eV. But absorption is strong just above that gap, so the transition across the least direct gap doesn't describe the edge.", "The polarisations' onsets lie close together: their spread, from where one reaches 1 per μm to where all do, is 0.04 eV.", "Up to 9 eV, the mean ε₂, smoothed by 0.1 eV, has peaks of 12 at 1.6 eV, 8.4 at 4.4 eV and 8.3 at 7.6 eV.", "Light of 589 nm lies above the direct gap, so the index there is the real part of a complex one, which we haven't tested and which can change fast with the wavelength. The mean index rises by 0.6016 from 656 to 486 nm, for an Abbe number of 2.2, which doesn't count, since the crystal absorbs at or near those wavelengths.", "Sunlight (AM1.5G) offers 29.5 mA/cm² above the band gap of 1.49 eV, of which a film 500 nm thick on a mirror, with no reflection at its front, absorbs 28.2. With only the radiative loss of a perfect absorber with that gap, a film's efficiency would be 30.8%. That is as uncertain as the absorption near the edge.", "The shift exceeds the gap that it corrects, so the strength of the absorption near the edge is uncertain. Where that absorption is strong, the index is uncertain too, even at long wavelengths. In a magnet one shift for all transitions is crude, and those within an ion's own shell, which colour many such crystals, are missing. If p, d or f levels of Pt and Ir form a band edge, spin–orbit coupling mixes them, which can brighten a weak or forbidden transition, though not one that parity forbids.", "HSE06 can hold up moments and open a false gap in a compound of a 4d or 5d metal that is really a metal, as many ruthenates and molybdates are.", "The remaining notes are on the crystal's structure and ground state.", "Without a U, the gap in r²SCAN of a compound with moments on an open d shell can be several times too narrow."]}, "run_times": {"this_property": ["HSE06 single point with band energies (24 atoms, 48 k-points, bands at 5 k-points, spin-polarised): 3.2 min on 16 vCPUs (AMD EPYC).", "r²SCAN single point with independent-particle optics (24 atoms, 180 k-points, 225 bands, k·p interpolation between the k-points, spin-polarised): 1.9 min on 16 vCPUs (AMD EPYC).", "r²SCAN single point with independent-particle optics (24 atoms, 180 k-points, 1 k-point for the optics, 68 empty bands, spin-polarised): 67 s on 16 vCPUs (AMD EPYC).", "Together these used 98 vCPU-minutes."]}}